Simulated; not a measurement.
{"formula": "Ag3PdF7", "space_group": "Cm", "property": "band gap", "method": {"name": "HSE06, without phonons or spin–orbit coupling, but for the values that name the coupling", "program": "dft", "known_error": "We have no test on such crystals, and in our tests on nine compounds of Pd, Pt or Ir without moments, none an oxide, fluoride or chloride, HSE06 missed the measured gap by 0.3 eV on average, either way."}, "notes": ["HSE06's band edges were sought on its k-mesh, at points where the ground state's bands lie at or near their edges, and where its own levels pointed to a narrower gap. So a place that symmetry doesn't fix is usually taken from those bands, and is only rough.", "Coordinates of k are in the reciprocal axes of the conventional cell."], "caution": "The crystal's structure or ground state is in some doubt; see the notes after the results.", "values": {"band_gap_eV": 1.77, "gap_type": "indirect, but nearly direct", "valence_top_at": "near k = (0.43, 0, −0.47)", "conduction_bottom_at": "zone-boundary point k = (0.5, 0.5, −0.5)", "least_direct_gap_eV": 1.8, "least_direct_gap_at": "zone-boundary point k = (0.5, 0.5, −0.5)", "band_gap_with_spin_orbit_eV": 1.74}, "structure": {"cell": {"a": 7.78, "b": 7.771, "c": 5.798, "beta": 118.3}, "sites": [["Ag", "2a", 0, 0, 0], ["Ag", "4b", 0.0012, 0.2366, 0.406], ["Pd", "2a", 0.4944, 0, -0.0852], ["F", "2a", 0.3564, 0, 0.1218], ["F", "2a", 0.6437, 0, 0.7268], ["F", "2a", 0.98, 0, 0.602], ["F", "4b", 0.1586, 0.3161, 0.1444], ["F", "4b", 0.3318, 0.1788, 0.6825]], "relaxed_in": "r²SCAN", "starting_structure": "a calculated one from the Alexandria database"}, "ground_state": {"method": "r²SCAN", "program": "dft", "energy_above_hull_meV_per_atom": 29, "band_gap_eV": 0.83, "magnetic_order": "none"}, "notes_on_the_results": {"notes": ["The gap with spin–orbit coupling is HSE06's, less the 0.03 eV that the coupling takes from the gap in r²SCAN on this structure.", "The remaining notes are on the crystal's structure and ground state.", "The crystal's relaxation moved far from the starting structure."]}, "run_times": {"this_property": ["HSE06 single point with band energies (11 atoms, 100 k-points, bands at 9 k-points): 64 s on 16 vCPUs (AMD EPYC).", "r²SCAN+SOC single point with band energies (11 atoms, 100 k-points, with a search for the band edges over many further k-points): 34 s on 16 vCPUs (AMD EPYC).", "Together these used 26 vCPU-minutes.", "Of these, the runs added for a study of the band edges with spin–orbit coupling (methods run: r²SCAN+SOC) used 9.1 vCPU-minutes.", "A calculation may also rest on runs that weren't added for it."]}}